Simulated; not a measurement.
{"formula": "V5Cr6Mn", "space_group": "Cmmm", "property": "plasma frequency and Fermi velocity", "method": {"name": "r²SCAN", "program": "The DFT code and BoltzTraP2 26.3.1", "known_error": "In our tests on 28 metals, its plasma frequencies missed the measured ones by 13% in the median and were mostly too high, most of all in the magnets Fe and FeSn, at 1.7 and 2.6 times the measured."}, "notes": ["BoltzTraP2 interpolated the bands from 1576 irreducible k-points. The sums over the Fermi surface are at 300 K, without spin–orbit coupling. The plasma frequency is Drude's, unscreened. All electrons are taken to have one mean free path λ, which isn't calculated. Correlations that make electrons heavier are left out.", "These are the figures of the magnetic order that is given, and can change much with that order.", "The remaining notes are on the crystal's structure and ground state.", "r²SCAN puts the magnetic metals Cr, Fe and Co too low in energy beside many of their compounds, so one that has been made can seem unstable, most of all where that element is among its competing phases.", "r²SCAN can give a metal moments that are too large, or that the real one lacks, and can choose the wrong order."], "structure": {"cell": {"a": 4.175, "b": 12.523, "c": 5.898}, "sites": [["V", "2a", 0, 0, 0], ["V", "4i", 0, 0.333, 0], ["V", "4j", 0, 0.3332, 0.5], ["Cr", "4l", 0, 0.5, 0.2493], ["Cr", "8n", 0, 0.1668, 0.2505], ["Mn", "2d", 0, 0, 0.5]], "relaxed_in": "r²SCAN", "starting_structure": "a calculated one from the Alexandria database"}, "values": {"plasma_frequency_eV": 4.48, "rms_fermi_velocity_1e5_m_per_s": 3.77, "resistivity_times_mean_free_path_1e-16_ohm_m2": 10.6, "lowest_plasma_frequency_eV": 3.87, "highest_plasma_frequency_eV": 5.13, "resistivity_times_mean_free_path_along_best_axis_1e-16_ohm_m2": 8.07, "resistivity_times_mean_free_path_along_worst_axis_1e-16_ohm_m2": 14.5, "spin_polarisation_of_current_percent": -3}, "ground_state": {"method": "r²SCAN", "program": "dft", "energy_above_hull_meV_per_atom": 37, "magnetic_order": "ferrimagnetic"}, "notes_on_the_results": {"notes": ["The plasma frequency is 5.13 eV along c, 4.36 along a and 3.87 along b, with a root mean square of 4.48.", "The resistivity times λ is 8.07 × 10⁻¹⁶ Ω m² along c, 11.2 along a and 14.5 along b, with a harmonic mean of 10.6.", "The mean plasma frequency is 3.12 eV for the majority spin and 3.22 eV for the minority spin, which add in squares. In these sums the two spins have 0.12 and 0.58 states per eV and atom, with root-mean-square velocities of 6.39 and 2.97 × 10⁵ m/s. With one relaxation time, the current's spin polarisation is 3%, in favour of the minority spin."]}, "run_times": {"this_property": ["r²SCAN single point with band energies, 10 runs (12 atoms, 560 k-points, spin-polarised): from 24 s (bands at 99 k-points) to 85 s (bands at 320 k-points) on 16 vCPUs, summing to 6.9 min.", "BoltzTraP2, band interpolation and Boltzmann transport, 4 runs (12 atoms): from 9 s (19 bands, 99 irreducible k-points) to 27 s (20 bands, 1,576 irreducible k-points) on 4 vCPUs (Intel Xeon), summing to 58 s.", "Together these used 1.9 vCPU-hours."]}}